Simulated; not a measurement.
{"formula": "Fe4Rh3Pt", "space_group": "Pmma", "property": "Bader charges", "method": {"name": "r²SCAN, with Bader's analysis of the density", "program": "our DFT code", "known_error": "In our tests on over 100 crystals, our DFT code's and VASP's mean charges of an element differed by 0.01 e in the median, and by about 0.3 e at most, in perchlorates, where our DFT code's match a calculation with all the electrons."}, "notes": ["Sites are numbered by element in the order of the structure's list, and are given only where an element's atoms differ by 0.05 e or more.", "A Bader charge is not an oxidation state: in a salt it's usually smaller, and in an alloy it also counts how the atoms share the space.", "Our own script averages the atoms' charges, and gives any maximum of the density on a bond between two like atoms of a non-metal or metalloid to those atoms.", "Electrons between the atoms, as in an electride, count as an atom's unless the density has a maximum there.", "The values leave out spin–orbit coupling.", "The remaining notes are on the crystal's structure and ground state.", "r²SCAN puts the magnetic metals Cr, Fe and Co too low in energy beside many of their compounds, so one that has been made can seem unstable, most of all where that element is among its competing phases.", "The magnetic orders were compared without spin–orbit coupling, which is strong on Rh, and can change which is lowest.", "r²SCAN can give a metal moments that are too large, or that the real one lacks, and can choose the wrong order."], "structure": {"cell": {"a": 8.595, "b": 5.835, "c": 4.334}, "sites": [["Fe", "4g", 0, 0.2497, 0], ["Fe", "4k", 0.25, 0.2476, 0.4567], ["Rh", "2c", 0, 0, 0.5], ["Rh", "2e", 0.25, 0, 0.9651], ["Rh", "2f", 0.25, 0.5, 0.9468], ["Pt", "2d", 0, 0.5, 0.5]], "relaxed_in": "r²SCAN", "starting_structure": "a calculated one from the Alexandria database"}, "values": {"mean_charges_e": {"Fe": 0.71, "Rh": -0.6, "Pt": -1.03}, "charges_of_unlike_sites_e": {"Rh1": -0.59, "Rh2": -0.65, "Rh3": -0.56}, "mean_basin_volumes_Å3": {"Fe": 10.2, "Rh": 16.4, "Pt": 18.6}}, "ground_state": {"method": "r²SCAN", "program": "our DFT code", "energy_above_hull_meV_per_atom": 45, "magnetic_order": "ferromagnetic"}, "run_times": {"this_property": ["Our DFT code, r²SCAN single point with Bader charges (16 atoms, 384 k-points, spin-polarised): 1.8 min on 16 vCPUs (Intel Xeon)."]}}